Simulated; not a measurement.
{"formula": "LaPt5Ga2", "space_group": "Immm", "property": "optical response and colour of a metal", "method": {"name": "r²SCAN", "program": "dft", "known_error": "In our tests on 21 metals, its reflectance near 633 nm missed the measured one by 4 percentage points in the median, but by 19 to 28 in copper, TiN and AuAl₂, and in an earlier test by 38 in VN."}, "notes": ["The spectrum is that of independent particles, without local fields or spin–orbit coupling. The free electrons' damping isn't calculated, but taken as 0.1 eV. The transitions between bands are smeared by 0.1 eV, and their lifetimes, which would smooth peaks and dips, are left out.", "A reflectance is a flat surface's at normal incidence, and the colour is that of its mirror reflection in daylight. They and ε are means over polarisations. The film is free-standing and has that mean ε, and the sunlight is AM1.5G. The sphere is far smaller than the wavelength, and a value for a range is a mean over photon energy.", "r²SCAN misplaces the f levels of La, so the transitions from or to them are unreliable.", "The lowest plasmon is taken as the first energy at which ε₁ rises through zero with an ε₂ under 2, or under 5 if that zero is sharp. The strongest peak of energy loss can lie far higher. Over 8 eV ε₁ often grazes zero, so the plasmon can be many eV wide, and another zero could have counted. Its energy hasn't been tested against measurement."], "structure": {"cell": {"a": 3.966, "b": 7.153, "c": 9.983}, "sites": [["La", "2a", 0, 0, 0], ["Pt", "2d", 0.5, 0, 0.5], ["Pt", "8l", 0, 0.1967, 0.3571], ["Ga", "4j", 0.5, 0, 0.2545]], "relaxed_in": "r²SCAN", "starting_structure": "a calculated one from the Alexandria database"}, "values": {"unscreened_plasma_energy_of_free_electrons_eV": 4.14, "least_unscreened_plasma_energy_over_polarisations_eV": 3.15, "polarisation_of_plasmon_and_onset": "along b", "lowest_plasmon_eV": 13.26, "interband_onset_eV": null, "reflectance_percent": {"450 nm": 57, "550 nm": 58, "633 nm": 56, "650 nm": 56}, "permittivity_at_633_nm": {"ε1": 1.4, "ε2": 25}, "interband_ε2": {"0.5 eV": 50, "0.75 eV": 31, "1 eV": 30, "1.25 eV": 30, "1.5 eV": 30, "2 eV": 25, "3 eV": 14, "5 eV": 7.0}, "colour_CIELAB": {"L*": 81, "a*": -1, "b*": 1, "C*": 1}, "sunlight_absorbed_by_an_opaque_piece_percent": 41, "daylight_through_a_10_nm_film_percent": 18, "width_of_hyperbolic_range_eV": 0.0, "absorption_of_a_small_sphere_in_water_um2_per_um3": {"400 to 700 nm": 14, "700 to 1350 nm": 4.5}, "mean_interband_ε2_from_800_to_2500_nm": 33}, "ground_state": {"method": "r²SCAN", "program": "dft", "energy_above_hull_meV_per_atom": 59, "magnetic_order": "none"}, "notes_on_the_results": {"notes": ["The free electrons' plasma energy is 4.14 eV (4.5 along a, 4.6 along b and 3.2 along c). The plasmon is given for light polarised along b, where the crystal conducts best. That polarisation's ε₁ first rises through zero at 1.04 eV, but with an ε₂ of 26 that is too damped to count as a plasmon. The lowest zero that is sharp, or has little loss, is the plasmon at 13.26 eV.", "For light polarised along b, the ε₂ of the transitions between bands is already over 1 at 0.3 eV, the lowest energy that is looked at, so no onset is given. A clear window, in which it stays under 1 just above the plasmon, is looked for only where the plasmon lies under 5 eV.", "At 633 nm, depending on the polarisation, it reflects 53% along a, 59% along b and 57% along c, a contrast of 6 points.", "The absorption of a small sphere of it in water has no strong, clear peak between 0.5 and 5 eV, but rises to 64 μm² per μm³ by 5 eV. The sphere's plasmon needs ε₁ near −3.5 and a small ε₂.", "From 6.51 eV to 8 eV, the highest that is looked at, ε₁ is negative for one polarisation and positive for another, and that is the widest of several such stretches. But to count as hyperbolic it has to be larger in size than ε₂ in both, and no such range is 0.05 eV wide. Within that stretch it comes nearest at 7.99 eV, where ε is 0.29 + 4.9i along a, −1.1 + 4.8i along b and 0.64 + 4.1i along c."]}, "run_times": {"this_property": ["r²SCAN single point with independent-particle optics (8 atoms, 540 k-points, 270-point k-mesh for the optics, 145 bands, k·p interpolation between the k-points): 1.9 min on 4 vCPUs (AMD EPYC)."]}}